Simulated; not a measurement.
{"formula": "Ti2Pd2Sn", "space_group": "R-3m", "property": "Bader charges", "method": {"name": "r²SCAN, with Bader's analysis of the density", "program": "our DFT code", "known_error": "In our tests on over 100 crystals, our DFT code's and VASP's mean charges of an element differed by 0.01 e in the median, and by about 0.3 e at most, in perchlorates, where our DFT code's match a calculation with all the electrons."}, "notes": ["A Bader charge is not an oxidation state: in a salt it's usually smaller, and in an alloy it also counts how the atoms share the space.", "Our own script averages the atoms' charges, and gives any maximum of the density on a bond between two like atoms of a non-metal or metalloid to those atoms.", "Electrons between the atoms, as in an electride, count as an atom's unless the density has a maximum there.", "The values leave out spin–orbit coupling.", "The remaining notes are on the crystal's structure and ground state.", "r²SCAN can give a metal moments that are too large, or that the real one lacks, and can choose the wrong order."], "values": {"mean_charges_e": {"Ti": 1.15, "Pd": -1.05, "Sn": -0.2}, "mean_basin_volumes_Å3": {"Ti": 11.8, "Pd": 19.6, "Sn": 20.3}}, "structure": {"cell": {"a": 4.493, "c": 14.275}, "sites": [["Ti", "6c", 0, 0, 0.2067], ["Pd", "6c", 0, 0, 0.4044], ["Sn", "3a", 0, 0, 0]], "relaxed_in": "r²SCAN", "starting_structure": "a calculated one from the Alexandria database"}, "ground_state": {"method": "r²SCAN", "program": "our DFT code", "energy_above_hull_meV_per_atom": 30, "magnetic_order": "ferromagnetic"}, "run_times": {"this_property": ["Our DFT code, r²SCAN single point with Bader charges (5 atoms, 1,600 k-points, spin-polarised): 50 s on 4 vCPUs (AMD EPYC)."]}}